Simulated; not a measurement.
{"formula": "V2CrMn", "space_group": "F-43m", "property": "optical response and colour of a metal", "method": {"name": "r²SCAN", "program": "dft", "known_error": "In our tests on 21 metals, its reflectance near 633 nm missed the measured one by 4 percentage points in the median, but by 19 to 28 in copper, TiN and AuAl₂, and in an earlier test by 38 in VN."}, "notes": ["The spectrum is that of independent particles, without local fields or spin–orbit coupling. The free electrons' damping isn't calculated, but taken as 0.1 eV. The transitions between bands are smeared by 0.1 eV, and their lifetimes, which would smooth peaks and dips, are left out.", "A reflectance is a flat surface's at normal incidence, and the colour is that of its mirror reflection in daylight. They and ε are means over polarisations. The film is free-standing and has that mean ε, and the sunlight is AM1.5G. The sphere is far smaller than the wavelength, and a value for a range is a mean over photon energy.", "These are the figures of the magnetic order that is given, and can change much with that order. The plasma energy and colour can be far off if the moments are false.", "The lowest plasmon is taken as the first energy at which ε₁ rises through zero with an ε₂ under 2, or under 5 if that zero is sharp. The strongest peak of energy loss can lie far higher. Over 8 eV ε₁ often grazes zero, so the plasmon can be many eV wide, and another zero could have counted. Its energy hasn't been tested against measurement.", "The remaining notes are on the crystal's structure and ground state.", "r²SCAN puts the magnetic metals Cr, Fe and Co too low in energy beside many of their compounds, so one that has been made can seem unstable, most of all where that element is among its competing phases.", "r²SCAN can give a metal moments that are too large, or that the real one lacks, and can choose the wrong order."], "structure": {"cell": {"a": 5.917}, "sites": [["V", "4a", 0, 0, 0], ["V", "4c", 0.25, 0.25, 0.25], ["Cr", "4b", 0.5, 0.5, 0.5], ["Mn", "4d", 0.75, 0.75, 0.75]], "relaxed_in": "r²SCAN", "starting_structure": "a calculated one from the Open Quantum Materials Database"}, "values": {"unscreened_plasma_energy_of_free_electrons_eV": 4.86, "lowest_plasmon_eV": 10.05, "interband_onset_eV": null, "reflectance_percent": {"450 nm": 60, "550 nm": 56, "633 nm": 54, "650 nm": 54}, "permittivity_at_633_nm": {"ε1": 11, "ε2": 27}, "interband_ε2": {"0.5 eV": 40, "0.75 eV": 35, "1 eV": 21, "1.25 eV": 27, "1.5 eV": 30, "2 eV": 27, "3 eV": 23, "5 eV": 9.7}, "colour_CIELAB": {"L*": 80, "a*": -1, "b*": -4, "C*": 4}, "sunlight_absorbed_by_an_opaque_piece_percent": 42, "daylight_through_a_10_nm_film_percent": 14, "absorption_of_a_small_sphere_in_water_um2_per_um3": {"400 to 700 nm": 8.8, "700 to 1350 nm": 4.4}, "mean_interband_ε2_from_800_to_2500_nm": 29}, "ground_state": {"method": "r²SCAN", "program": "dft", "energy_above_hull_meV_per_atom": 82, "magnetic_order": "ferrimagnetic"}, "notes_on_the_results": {"notes": ["The mean ε₁ first rises through zero at 1.00 eV, but with an ε₂ of 24 that is too damped to count as a plasmon. The lowest zero that is sharp, or has little loss, is the plasmon at 10.05 eV.", "Up to 8 eV, the mean ε₂ of the transitions between bands has a local peak of 33 at 2.5 eV. It is already over 1 at 0.3 eV, the lowest energy that is looked at, so no onset is given. A clear window, in which it stays under 1 just above the plasmon, is looked for only where the plasmon lies under 5 eV.", "Between 0.5 and 5 eV, a small sphere of it in water absorbs with its most prominent peak at 1.00 eV, where its cross-section for each volume is 4.4 μm² per μm³ and ε is 0.45 + 23i. By 5 eV that cross-section has risen further, to 45. The sphere's plasmon needs ε₁ near −3.5 and a small ε₂.", "The remaining notes are on the crystal's structure and ground state.", "The crystal lies 82 meV per atom above another structure of this formula, one from the Materials Project in space group Fm-3m."]}, "run_times": {"this_property": ["r²SCAN single point with independent-particle optics (4 atoms, 16×16×16 k-mesh, 66 bands, k·p interpolation between the k-points, spin-polarised): 91 s on 4 vCPUs (Intel Xeon)."]}}